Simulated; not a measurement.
{"material": "amorphous As₃₃Se₆₇", "nominal_atomic_percent": {"As": 33.0, "Se": 67.0}, "how_its_cells_were_made": "A learned potential (a NEP) cooled 6 melts of about 100 atoms (starting temperature 1200 K) at 0.7 K/ps, under 0.3 GPa, and another, PET-MAD, annealed them. VASP, in r²SCAN+rVV10 without spin, then relaxed each glass's atoms and volume at 0 K. The melts were cooled under a load, which was chosen to bring six trial glasses near their measured densities. So fast a quench leaves more disorder than a real glass has, and the composition may really crystallise or unmix.", "cells": 6, "density": {"method": "The volume that VASP's r²SCAN+rVV10 gave after the learned potential's quench.", "known_error": "It was about 4% under the measured density in 32 chalcogenide glasses and films.", "g_per_cm3": 4.4}, "thermal_conductivity": {"method": "Calculated by the harmonic theory of Allen and Feldman, in r²SCAN+rVV10 without spin, by our plane-wave PAW DFT code. That relaxed each cell's atoms again at its volume, to 0.003 eV/Å, and found its force constants by perturbation theory, at 300 eV and Γ. They were interpolated to 4×4×4 wavevectors, with the long-ranged forces of the Born charges. Those forces are left out in cell 3, where the filled and empty levels at that k-point, which may be a defect's, lie within 0.5 eV, and the levels there are smeared by 0.05 eV. A mode's diffusivity sums its couplings to the others by the heat flux, and we gave that sum's delta function a Gaussian's standard deviation of 0.36 to 0.38 meV, which is four spacings of the lower half of the modes. The modes have Bose–Einstein statistics, and the structure is frozen at every temperature. Anharmonicity, the long free paths of sound waves, any electrons' heat and a film's interfaces are left out.", "known_error": "It usually reads low, and it failed its check on changes. For about 35 chalcogenide glasses and films at room temperature, it gave a median of about 0.75 of the measured value, and 0.6 to 1.15 for eight in ten. Most bulk selenides read about 0.7, as did Ge₂Sb₂Te₅, the best-measured film, while one laboratory's films and two Te-rich glasses mostly read high. It followed the changes among bulk Ge–Ga–Se glasses, but among like tellurides it did worse than assuming none. Other temperatures are unchecked, and many such glasses soften or crystallise below 600 K.", "numerical_tests": "In tests on about ten chalcogenide cells, another k-point moved the value at 300 K by up to 4%, and the recommended 500 eV by about 1% at most. Leaving out the Born charges' forces lowered it by 2 to 6%. VASP's force constants, with our own sum, gave 7% more in one cell. Twice the atoms moved GeSe₂'s by −1 ± 3%.", "at_300_k_w_per_m_k": 0.154, "its_standard_error_over_the_cells": 0.002, "by_cell_at_300_k_w_per_m_k": {"1": 0.158, "2": 0.146, "3": 0.154, "4": 0.151, "5": 0.154, "6": 0.159}, "thermal_diffusivity_at_300_k_mm2_per_s": 0.114, "by_temperature_w_per_m_k": {"100 K": 0.138, "150 K": 0.147, "200 K": 0.151, "250 K": 0.153, "300 K": 0.154, "400 K": 0.155, "500 K": 0.155, "600 K": 0.156}}, "minimum_thermal_conductivity": {"method": "Cahill and Pohl's formula, for comparison, with the speeds of sound from Voigt's averages of VASP's r²SCAN+rVV10 elastic constants. For those a learned potential proposed how the ions follow a strain.", "known_error": "It reads high. For about 35 chalcogenides, the value at 300 K was a median 1.3 times the measured one, and 1.1 to 2.1 for eight in ten. Such cells' Young's moduli average about 14% under the measured ones, so the speeds are probably a little low.", "longitudinal_and_transverse_speeds_km_per_s": [2.14, 1.12], "at_300_k_w_per_m_k": 0.25, "at_high_temperature_w_per_m_k": 0.26}, "thermodynamics": {"method": "Our harmonic sums over the same r²SCAN+rVV10 modes of our DFT code, at constant volume.", "known_error": "They weren't checked against measurements. They leave out anharmonicity, expansion, the glass transition and the configurational entropy.", "heat_capacity_j_per_g_k": {"100 K": 0.227, "150 K": 0.268, "200 K": 0.289, "250 K": 0.299, "300 K": 0.306, "400 K": 0.312, "500 K": 0.315, "600 K": 0.317}, "vibrational_entropy_at_300_k_j_per_k_and_mole_of_atoms": 42.6, "zero_point_energy_mev_per_atom": 25.7}, "vibrations": {"method": "Our sums over the same harmonic r²SCAN+rVV10 modes and Allen–Feldman diffusivities of our DFT code, with the cells pooled. A participation ratio is 1 where all atoms share a mode's energy equally.", "known_error": "They weren't checked against measurements. In four cells of various glasses, VASP's wavenumbers agreed within about 5 cm⁻¹ (root mean square). So small a cell describes the lowest band poorly, and overstates a localised mode's participation ratio.", "columns": ["per cent of the modes", "their mean diffusivity in mm²/s", "per cent of the conductivity at 300 K", "their mean participation ratio at Γ", "per cent of the infrared intensity at Γ, by the Born charges of cells 1, 2, 4, 5 and 6"], "by_wavenumber_per_cm": {"0 to 20": [3.4, 0.403, 12.6, 0.43, 0.2], "20 to 40": [9.9, 0.27, 24.6, 0.48, 1.0], "40 to 60": [11.3, 0.197, 20.4, 0.49, 1.5], "60 to 80": [10.7, 0.144, 14.0, 0.43, 2.3], "80 to 100": [9.6, 0.108, 9.4, 0.41, 2.8], "100 to 120": [8.7, 0.082, 6.4, 0.37, 2.8], "120 to 140": [5.8, 0.042, 2.2, 0.23, 1.8], "140 to 160": [1.9, 0.009, 0.2, 0.1, 0.3], "160 to 180": [0.2, 0.002, 0.0, 0.03, 0.6], "180 to 200": [1.3, 0.016, 0.2, 0.07, 12.2], "200 to 220": [6.6, 0.039, 2.2, 0.19, 33.7], "220 to 240": [10.3, 0.041, 3.5, 0.25, 22.1], "240 to 260": [10.4, 0.03, 2.6, 0.22, 10.4], "260 to 280": [8.3, 0.025, 1.7, 0.19, 7.0], "280 to 300": [1.5, 0.008, 0.1, 0.07, 1.4]}}, "dielectric_response": {"method": "Perturbation theory in r²SCAN+rVV10 by our DFT code, on one shifted k-point, with the ions' part from the harmonic modes at Γ. One soft mode can dominate that part in a cell, so these are medians over cells 1, 2, 4, 5 and 6.", "known_error": "These weren't checked against measurements, and defect levels in a quenched cell's gap can inflate them. In 99 chalcogenide cells the electronic constant was a median 6% above that of a method in VASP, and the static one 9%. In cell 1, the program warned that the k-points may be too few for this response.", "electronic_dielectric_constant": 8.04, "static_dielectric_constant": 10.5, "mean_born_charges_e": {"As": 1.71, "Se": -0.84}}, "run_times": ["r²SCAN+rVV10 relaxation, perturbation theory with a field and Allen–Feldman sums in our DFT code, 5 runs (97 to 103 atoms): 1,005 to 1,334 s each on 16 vCPUs (AMD EPYC).", "r²SCAN+rVV10 relaxation, perturbation theory and Allen–Feldman sums in our DFT code (97 atoms): 806 s on 16 vCPUs (AMD EPYC)."]}